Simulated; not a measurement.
{"formula": "Li2ZnSe2", "space_group": "P3m1", "property": "effective masses", "method": {"name": "r²SCAN+rVV10 without spin–orbit coupling or phonons, as the bare bands' conductivity masses, averaged over each edge's carriers at 300 K", "program": "The DFT code and BoltzTraP2 26.3.1", "known_error": "In our tests against HSE06 with spin–orbit coupling, r²SCAN's mean masses were 8% off for the electrons of 12 semiconductors and 13% off for the holes of nine, which were mostly too light."}, "notes": ["A carrier's mass is the harmonic mean over directions.", "The distance to the next band is the least at one k-point, among the states within 0.1 eV of the edge.", "The remaining notes are on the crystal's structure and ground state.", "The gap in r²SCAN+rVV10 is typically 20 to 30% too narrow, by our tests."], "values": {"electron_mass_mₑ": 0.18, "electron_masses_by_direction_mₑ": {"in the ab plane": 0.16, "along c": 0.24}, "electron_density_of_states_mass_mₑ": 0.17, "effective_density_of_conduction_states_at_300_K_per_cm3": 1.8e+18, "conduction_bottom_at": "Γ", "distance_to_the_next_conduction_band_eV": 2.88, "hole_mass_mₑ": 0.73, "hole_masses_by_direction_mₑ": {"in the ab plane": 1.8, "along c": 0.34}, "hole_density_of_states_mass_mₑ": 1.0, "effective_density_of_valence_states_at_300_K_per_cm3": 2.6e+19, "valence_top_at": "Γ", "distance_to_the_next_valence_band_eV": 0.02}, "structure": {"cell": {"a": 4.051, "c": 6.596}, "sites": [["Li", "1a", 0, 0, 0], ["Li", "1b", "1/3", "2/3", 0.3002], ["Zn", "1c", "2/3", "1/3", 0.7385], ["Se", "1a", 0, 0, 0.6034], ["Se", "1c", "2/3", "1/3", 0.112]], "relaxed_in": "r²SCAN+rVV10", "starting_structure": "a calculated one, made by putting other elements into a structure from the Materials Project or the Crystallography Open Database and relaxing it with the learned potential PET-OMat"}, "ground_state": {"method": "r²SCAN+rVV10", "program": "dft", "energy_above_hull_meV_per_atom": 35, "magnetic_order": "none"}, "run_times": {"this_property": ["r²SCAN+rVV10 single point with band energies, 6 runs (5 atoms, 144 k-points): from 8 s (bands at 96 k-points) to 29 s (bands at 320 k-points) on 4 vCPUs (Intel Xeon), summing to 93 s.", "BoltzTraP2, band interpolation and Boltzmann transport (5 atoms, 4 bands, 301 irreducible k-points): 43 s on 4 vCPUs (AMD EPYC).", "Together these used 9.1 vCPU-minutes."]}}